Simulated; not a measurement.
{"formula": "InAl2Cl8", "space_group": "C2/m", "property": "effective masses", "method": {"name": "r²SCAN+rVV10 without spin–orbit coupling or phonons, as the bare bands' conductivity masses, averaged over each edge's carriers at 300 K", "program": "The DFT code and BoltzTraP2 26.3.1"}, "notes": ["A carrier's mass is the harmonic mean over directions.", "The distance to the next band is the least at one k-point, among the states within 0.1 eV of the edge.", "Spin–orbit coupling on its heavy atoms can change the masses markedly.", "The moments are held in their order, which a real crystal may have lost at 300 K. Another order, even of nearly the same energy, can halve or double a heavy mass.", "Values are capped at 50 mₑ. A heavier mass is only rough, and the interpolation's noise can make it far too light.", "The remaining notes are on the crystal's structure and ground state.", "r²SCAN+rVV10 can choose the wrong magnetic order, or give one to a crystal that really has none."], "caution": "Some of these results are doubtful; see the notes after them.", "values": {"electron_mass_mₑ": 19, "electron_masses_by_direction_mₑ": {"along a": 8.4, "along b": 39, "normal to the ab plane": "over 50"}, "electron_density_of_states_mass_mₑ": 7.8, "effective_density_of_conduction_states_at_300_K_per_cm3": 5.5e+20, "distance_to_the_next_conduction_band_of_its_spin_eV": 2.87, "hole_mass_mₑ": 13, "hole_masses_by_direction_mₑ": {"at 6° from [10−1]": 9.3, "along b": 11, "at 30° from the normal to the ab plane": 41}, "hole_density_of_states_mass_mₑ": 14, "effective_density_of_valence_states_at_300_K_per_cm3": 1.3e+21, "distance_to_the_next_valence_band_of_its_spin_eV": 2.16}, "structure": {"cell": {"a": 12.873, "b": 7.592, "c": 6.265, "beta": 98.2}, "sites": [["In", "2a", 0, 0, 0], ["Al", "4i", 0.1904, 0, 0.6452], ["Cl", "4i", 0.1803, 0, 0.2962], ["Cl", "4i", 0.3504, 0, 0.7723], ["Cl", "8j", 0.1034, 0.2227, 0.7467]], "relaxed_in": "r²SCAN+rVV10", "starting_structure": "a calculated one from the Alexandria database"}, "ground_state": {"method": "r²SCAN+rVV10", "program": "dft", "energy_above_hull_meV_per_atom": 102, "magnetic_order": "antiferromagnetic"}, "notes_on_the_results": {"notes": ["Electrons: 8.43 mₑ along a, 39.1 along b and 61 normal to the ab plane, with a harmonic mean of 18.7. Their density-of-states mass, with all bands and valleys, is 7.80 mₑ. At the edge's own wavevector, the next band of its spin lies 3.35 eV higher. Among the states within 0.1 eV of the edge, that vertical distance falls to about 2.87 eV.", "The gap of these bands, 0.60 eV, is well under HSE06's, 1.16, so their edges may be other states than the real ones, or have other shapes.", "The magnetic cell is twice as large as the crystal's primitive cell. That folds the bands, so the next band can be the same one, brought from another wavevector.", "The remaining notes are on the crystal's structure and ground state.", "At its size, the gap in r²SCAN+rVV10 is typically 20 to 40% too narrow, by our tests, and can be under half the real one."], "on_the_method": {"known_error": "We have no test on magnets or on bands as narrow as its electrons' and holes', whose masses depend strongly on the functional, and whose real carriers often hop as small polarons."}}, "run_times": {"this_property": ["r²SCAN+rVV10 single point with band energies, 6 runs (22 atoms, 72 k-points, spin-polarised): from 12 s (bands at 1 k-point) to 48 s (bands at 320 k-points) on 16 vCPUs (AMD EPYC), summing to 2.7 min.", "BoltzTraP2, band interpolation and Boltzmann transport (22 atoms, 4 bands, 244 irreducible k-points): 2 s on 4 vCPUs (Intel Xeon).", "Together these used 43 vCPU-minutes."]}}